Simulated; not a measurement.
{"formula": "La2Zn4In3Al", "space_group": "P-4m2", "property": "relaxed structure and formation energy", "method": {"name": "r²SCAN", "program": "dft", "known_error": "On alloys and other crystals with few anions or none in our tests, it missed measured formation enthalpies by 0.05 eV per atom and volumes by 1.5% on average. Its competing phases and elements may have used any of our builds. Put on one zero, their energies agreed within 0.13 meV per atom in nine of ten, but about one magnetic run in fifty ended in another state."}, "notes": ["A learned potential took the relaxation's first steps, and DFT finished it. No distortion of lower symmetry was looked for, except any that an order of spins or orbitals brings, so the crystal may be unstable against one.", "The hull is built from a list of measured and predicted phases of these elements, in the same method. Most of those were relaxed by a learned potential and then loosely by DFT, which in a few left the potential's cell as it was.", "The states at the Fermi level are averaged over about 0.1 eV.", "A label such as Zn1 counts that element's sites, in the structure's order.", "Our list of phases has no other structure of this formula, so none was compared."], "structure": {"cell": {"a": 4.442, "c": 11.213}, "sites": [["La", "2g", 0, 0.5, 0.2514], ["Zn", "1a", 0, 0, 0], ["Zn", "1b", 0.5, 0.5, 0], ["Zn", "2g", 0, 0.5, 0.6337], ["In", "1c", 0.5, 0.5, 0.5], ["In", "2g", 0, 0.5, 0.8657], ["Al", "1d", 0, 0, 0.5]], "relaxed_in": "r²SCAN", "before_relaxation": {"source": "a calculated one from the Alexandria database", "space_group": "P-4m2", "cell": {"a": 4.485, "c": 11.217}, "sites": [["La", "2g", 0, 0.5, 0.2525], ["Zn", "1a", 0, 0, 0], ["Zn", "1b", 0.5, 0.5, 0], ["Zn", "2g", 0, 0.5, 0.6328], ["In", "1c", 0.5, 0.5, 0.5], ["In", "2g", 0, 0.5, 0.8646], ["Al", "1d", 0, 0, 0.5]]}}, "values": {"formation_energy_eV_per_atom": -0.469, "energy_above_hull_meV_per_atom": 44, "cohesive_energy_eV_per_atom": 2.92, "band_gap_eV": 0.0, "states_at_fermi_level_per_eV_per_atom": 0.31, "unenhanced_sommerfeld_coefficient_mJ_per_K2_per_mol_of_atoms": 0.73, "density_g_per_cm3": 6.84, "volume_Å3_per_atom": 22.12, "magnetic_order": "none", "dimensions_of_bonding": 3, "is_polar": false, "nearest_neighbours_Å": {"Zn–In": 2.6, "Zn–Al": 2.68, "La–Zn": 3.39}, "neighbours": {"La": "8 Zn (4 at 3.39 and 4 at 3.59 Å), 6 In (4 at 3.40 and 2 at 3.56 Å) and 2 Al at 3.56 Å", "Zn1 and Zn2": "4 In at 2.68 Å, 4 Zn at 3.14 Å and 4 La at 3.59 Å [distorted cuboctahedron]", "Zn3": "3 In (1 at 2.60 and 2 at 2.68 Å), 2 Al at 2.68 Å and 4 La at 3.39 Å", "In1": "4 Zn at 2.68 Å, 4 Al at 3.14 Å and 4 La at 3.56 Å [distorted cuboctahedron]", "In2": "5 Zn (1 at 2.60 and 4 at 2.68 Å) and 4 La at 3.40 Å", "Al": "4 Zn at 2.68 Å, 4 In at 3.14 Å and 4 La at 3.56 Å [distorted cuboctahedron]"}, "lowest_mixture_of_other_formulas": [{"formula": "LaZn2In2", "space_group": "I4/mmm", "share_of_atoms": 0.75, "formation_energy_eV_per_atom": -0.514, "structure_is_by_analogy": true}, {"formula": "LaZn2Al2", "space_group": "I4/mmm", "share_of_atoms": 0.25, "formation_energy_eV_per_atom": -0.507, "structure_is_from": "the Materials Project"}], "energy_above_that_mixture_meV_per_atom": 44}, "notes_on_the_results": {"notes": ["The formation energy is relative to double hcp La, hcp Zn, tetragonal In and fcc Al.", "No lower state came from starting with parallel spins."]}, "run_times": {"relaxation_and_ground_state": ["The learned potential PET-MAD, first guess at the structure, which DFT may not use (10 atoms): 12 s on 4 vCPUs (AMD EPYC).", "r²SCAN single point, 5 runs (10 atoms): from 11 s (144 k-points, light settings) to 20 s (384 k-points) on 4 vCPUs (AMD EPYC), summing to 85 s.", "r²SCAN relaxation, 2 runs (10 atoms, 5 steps): 11 s (196 k-points) and 16 s (384 k-points) on 16 vCPUs (AMD EPYC).", "r²SCAN single point with band energies (10 atoms, 196 k-points, bands at 121 k-points): 14 s on 16 vCPUs (AMD EPYC).", "Together these used 17 vCPU-minutes."]}}